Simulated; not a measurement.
{"material": "amorphous Ho₀.₇Ge₀.₃O₁.₆₅ on 4H-SiC", "family": "amorphous insulators on GaN and silicon carbide", "design": {"channel": "4H-SiC", "host": "Ho", "guest": "Ge", "share": 0.3, "nitrogen": 0}, "what": "one periodic stack of amorphous Ho₀.₇Ge₀.₃O₁.₆₅ and 4H-SiC(0001), with two interfaces", "formula": "Ho26C120Ge11H24O73Si120", "method": "Quenched from the melt with the learned potential PET-MAD, and partly relaxed in r²SCAN (our DFT code) with the channel's inner planes held. The barriers use this stack's line-up, HSE06 edges for the channel, and dielectric-dependent PBE0 edges for the vibrating glass. The channel is two mirrored halves, whose backs are capped with hydrogen and face each other across a gap.", "check_against_measurements": {"summary": "Barriers for holes were compared with 18 photoemission values from three groups, mostly of simple oxides on GaN. A change of insulator within one group's values was 0.63 eV off, against 1.03 eV for predicting no change, but among the metal oxides alone it was hardly better than predicting no change. Barriers for electrons failed the same check (1.6 eV off, no better than no change), and oxynitrides, the interface's own dipole and the other properties are unchecked.", "properties": {"barrier for holes": {"bar": "missed, with an error in a change of 0.63 eV, where 0.5 was allowed and predicting no change gives 1.03", "least_change_taken_as_resolved": "0.65 eV"}}, "failed": {"barrier for electrons": "an error in a change of 1.63 eV, against a bar of 0.50 and 1.60 for predicting no change"}}, "known_limit": "Against 12 measured cases on GaN and SiC, ten of this method's conduction edges were within about 0.8 eV, as often high as low. MgO's was about 3 eV too low, and that of an oxide of Al and Ti 1.5 eV too high. So a change in the barrier for electrons between insulators was no better than predicting none. Where our DFT code holds a lanthanide's 4f shell in the core, it uses pslibrary's PAW files with an added f projector. That projector was set by agreement with VASP, so a repeat in VASP isn't wholly independent.", "caveats": ["The learned potential treated Ho as Y. DFT has Ho with its 4f shell in the core, so the edges leave out any 4f levels.", "By our own rule, a cell is partly crystallised if its cations' strongest Bragg peak is over half a perfect crystal's. Glassy ones have 0.15 to 0.4 of it, and some lie between.", "The hybrid's gaps of these glasses can miss those of real films by about 2 eV either way. Silica's is 9.9 eV against a measured 8.9 (Afanas'ev and Stesmans, 2000), and MgO's barriers on GaN are 2.3 eV for holes and 0.1 for electrons, against a measured 1.2 and 2.8 (Supardan and colleagues, 2019)."], "quench_ps": 13.8, "partly_crystallised": false, "strongest_bragg_peak_of_the_cations": 0.253, "barriers_ev": {"electrons": null, "holes": null}, "r2scan_gap_at_one_k_point_ev": 0.037, "largest_force_left_ev_angstrom": 0.421, "structure_from_learned_potential": {"lattice_angstrom": [[9.228, 5.328, 0.0], [-9.228, 5.328, 0.0], [0.0, 0.0, 46.94]], "sites_fractional": [["Si", 0.9969, 0.4993, 0.5844], ["Si", 0.1671, 0.8373, 0.5851], ["Si", 0.9994, 0.0047, 0.5857], ["Si", 0.1647, 0.3364, 0.5853], ["Si", 0.3281, 0.6666, 0.5845], ["Si", 0.3289, 0.1685, 0.5832], ["Si", 0.4946, 0.5028, 0.5829], ["Si", 0.6656, 0.8355, 0.5836], ["Si", 0.4958, 0.0008, 0.5842], ["Si", 0.6645, 0.3366, 0.5838], ["Si", 0.8292, 0.6687, 0.5852], ["Si", 0.8328, 0.1684, 0.5848], ["C", 0.1633, 0.6694, 0.5708], ["C", 0.3312, 0.0016, 0.5702], ["C", 0.1641, 0.1691, 0.5705], ["C", 0.3286, 0.5018, 0.5698], ["C", 0.4976, 0.8352, 0.5707], ["C", 0.4967, 0.3345, 0.57], ["C", 0.6651, 0.6687, 0.57], ["C", 0.8328, 0.0018, 0.5705], ["C", 0.6638, 0.1672, 0.5709], ["C", 0.8313, 0.5029, 0.5705], ["C", 0.9992, 0.8359, 0.5718], ["C", 0.9982, 0.3343, 0.5704], ["Si", 0.1659, 0.6672, 0.5308], ["Si", 0.3328, 0.9999, 0.5303], ["Si", 0.1659, 0.1671, 0.5306], ["Si", 0.332, 0.5001, 0.5304], ["Si", 0.4996, 0.8337, 0.5306], ["Si", 0.4993, 0.3334, 0.5303], ["Si", 0.6668, 0.6671, 0.5304], ["Si", 0.8336, 0.0004, 0.5307], ["Si", 0.6662, 0.1665, 0.5307], ["Si", 0.8331, 0.5008, 0.5307], ["Si", 0.9999, 0.8337, 0.5312], ["Si", 0.9998, 0.3334, 0.5307], ["C", 0.1667, 0.5, 0.5169], ["C", 0.3333, 0.8333, 0.5169], ["C", 0.1667, 1.0, 0.5169], ["C", 0.3333, 0.3333, 0.5169], ["C", 0.5, 0.6667, 0.5169], ["C", 0.5, 0.1667, 0.5169], ["C", 0.6667, 0.5, 0.5169], ["C", 0.8333, 0.8333, 0.5169], ["C", 0.6667, 1.0, 0.5169], ["C", 0.8333, 0.3333, 0.5169], ["C", 0.0, 0.6667, 0.5169], ["C", 0.0, 0.1667, 0.5169], ["Si", 0.1667, 0.5, 0.4765], ["Si", 0.3333, 0.8333, 0.4765], ["Si", 0.1667, 1.0, 0.4765], ["Si", 0.3333, 0.3333, 0.4765], ["Si", 0.5, 0.6667, 0.4765], ["Si", 0.5, 0.1667, 0.4765], ["Si", 0.6667, 0.5, 0.4765], ["Si", 0.8333, 0.8333, 0.4765], ["Si", 0.6667, 1.0, 0.4765], ["Si", 0.8333, 0.3333, 0.4765], ["Si", 0.0, 0.6667, 0.4765], ["Si", 0.0, 0.1667, 0.4765], ["C", 0.1667, 0.6667, 0.4631], ["C", 0.3333, 0.0, 0.4631], ["C", 0.1667, 0.1667, 0.4631], ["C", 0.3333, 0.5, 0.4631], ["C", 0.5, 0.8333, 0.4631], ["C", 0.5, 0.3333, 0.4631], ["C", 0.6667, 0.6667, 0.4631], ["C", 0.8333, 0.0, 0.4631], ["C", 0.6667, 0.1667, 0.4631], ["C", 0.8333, 0.5, 0.4631], ["C", 0.0, 0.8333, 0.4631], ["C", 0.0, 0.3333, 0.4631], ["Si", 0.1667, 0.6667, 0.4229], ["Si", 0.3333, 0.0, 0.4229], ["Si", 0.1667, 0.1667, 0.4229], ["Si", 0.3333, 0.5, 0.4229], ["Si", 0.5, 0.8333, 0.4229], ["Si", 0.5, 0.3333, 0.4229], ["Si", 0.6667, 0.6667, 0.4229], ["Si", 0.8333, 0.0, 0.4229], ["Si", 0.6667, 0.1667, 0.4229], ["Si", 0.8333, 0.5, 0.4229], ["Si", 0.0, 0.8333, 0.4229], ["Si", 0.0, 0.3333, 0.4229], ["C", 1.0, 0.5, 0.4096], ["C", 0.1667, 0.8333, 0.4096], ["C", 0.0, 0.0, 0.4096], ["C", 0.1667, 0.3333, 0.4096], ["C", 0.3333, 0.6667, 0.4096], ["C", 0.3333, 0.1667, 0.4096], ["C", 0.5, 0.5, 0.4096], ["C", 0.6667, 0.8333, 0.4096], ["C", 0.5, 1.0, 0.4096], ["C", 0.6667, 0.3333, 0.4096], ["C", 0.8333, 0.6667, 0.4096], ["C", 0.8333, 0.1667, 0.4096], ["Si", 1.0, 0.5, 0.3693], ["Si", 0.1667, 0.8333, 0.3693], ["Si", 0.0, 0.0, 0.3693], ["Si", 0.1667, 0.3333, 0.3693], ["Si", 0.3333, 0.6667, 0.3693], ["Si", 0.3333, 0.1667, 0.3693], ["Si", 0.5, 0.5, 0.3693], ["Si", 0.6667, 0.8333, 0.3693], ["Si", 0.5, 1.0, 0.3693], ["Si", 0.6667, 0.3333, 0.3693], ["Si", 0.8333, 0.6667, 0.3693], ["Si", 0.8333, 0.1667, 0.3693], ["C", 0.1667, 0.6667, 0.3558], ["C", 0.3333, 0.0, 0.3558], ["C", 0.1667, 0.1667, 0.3558], ["C", 0.3333, 0.5, 0.3558], ["C", 0.5, 0.8333, 0.3558], ["C", 0.5, 0.3333, 0.3558], ["C", 0.6667, 0.6667, 0.3558], ["C", 0.8333, 0.0, 0.3558], ["C", 0.6667, 0.1667, 0.3558], ["C", 0.8333, 0.5, 0.3558], ["C", 0.0, 0.8333, 0.3558], ["C", 0.0, 0.3333, 0.3558], ["H", 0.1667, 0.6667, 0.333], ["H", 0.3333, 0.0, 0.333], ["H", 0.1667, 0.1667, 0.333], ["H", 0.3333, 0.5, 0.333], ["H", 0.5, 0.8333, 0.333], ["H", 0.5, 0.3333, 0.333], ["H", 0.6667, 0.6667, 0.333], ["H", 0.8333, 0.0, 0.333], ["H", 0.6667, 0.1667, 0.333], ["H", 0.8333, 0.5, 0.333], ["H", 0.0, 0.8333, 0.333], ["H", 0.0, 0.3333, 0.333], ["Si", 0.0025, 0.507, 0.0003], ["Si", 0.1688, 0.836, 0.0004], ["Si", 0.0078, 0.0057, 0.9999], ["Si", 0.1652, 0.3358, 0.9994], ["Si", 0.3352, 0.6678, 0.0015], ["Si", 0.3372, 0.1731, 0.9997], ["Si", 0.4989, 0.5034, 0.9976], ["Si", 0.6693, 0.8385, 0.9989], ["Si", 0.505, 0.0094, 0.9983], ["Si", 0.6752, 0.3432, 0.9985], ["Si", 0.8344, 0.6757, 0.0002], ["Si", 0.8349, 0.1666, 0.0005], ["C", 0.1696, 0.6704, 0.0139], ["C", 0.3355, 0.0038, 0.0127], ["C", 0.1711, 0.1727, 0.0138], ["C", 0.3339, 0.5015, 0.0135], ["C", 0.5018, 0.8389, 0.0125], ["C", 0.5051, 0.3396, 0.0122], ["C", 0.6643, 0.6695, 0.0129], ["C", 0.8368, 0.0012, 0.0137], ["C", 0.6698, 0.1727, 0.0132], ["C", 0.8374, 0.508, 0.0135], ["C", 0.0046, 0.8379, 0.0137], ["C", 0.9999, 0.3379, 0.0131], ["Si", 0.1669, 0.6672, 0.0539], ["Si", 0.3337, 0.0007, 0.0532], ["Si", 0.1675, 0.1678, 0.0535], ["Si", 0.3337, 0.4998, 0.0534], ["Si", 0.5007, 0.8347, 0.0531], ["Si", 0.5012, 0.3349, 0.0528], ["Si", 0.6657, 0.6669, 0.053], ["Si", 0.8338, 0.9997, 0.0534], ["Si", 0.6669, 0.1678, 0.0532], ["Si", 0.8337, 0.5009, 0.0534], ["Si", 0.0009, 0.8342, 0.0536], ["Si", 0.9999, 0.3341, 0.0533], ["C", 0.1667, 0.5, 0.0669], ["C", 0.3333, 0.8333, 0.0669], ["C", 0.1667, 1.0, 0.0669], ["C", 0.3333, 0.3333, 0.0669], ["C", 0.5, 0.6667, 0.0669], ["C", 0.5, 0.1667, 0.0669], ["C", 0.6667, 0.5, 0.0669], ["C", 0.8333, 0.8333, 0.0669], ["C", 0.6667, 1.0, 0.0669], ["C", 0.8333, 0.3333, 0.0669], ["C", 0.0, 0.6667, 0.0669], ["C", 0.0, 0.1667, 0.0669], ["Si", 0.1667, 0.5, 0.1073], ["Si", 0.3333, 0.8333, 0.1073], ["Si", 0.1667, 1.0, 0.1073], ["Si", 0.3333, 0.3333, 0.1073], ["Si", 0.5, 0.6667, 0.1073], ["Si", 0.5, 0.1667, 0.1073], ["Si", 0.6667, 0.5, 0.1073], ["Si", 0.8333, 0.8333, 0.1073], ["Si", 0.6667, 1.0, 0.1073], ["Si", 0.8333, 0.3333, 0.1073], ["Si", 0.0, 0.6667, 0.1073], ["Si", 0.0, 0.1667, 0.1073], ["C", 0.1667, 0.6667, 0.1207], ["C", 0.3333, 0.0, 0.1207], ["C", 0.1667, 0.1667, 0.1207], ["C", 0.3333, 0.5, 0.1207], ["C", 0.5, 0.8333, 0.1207], ["C", 0.5, 0.3333, 0.1207], ["C", 0.6667, 0.6667, 0.1207], ["C", 0.8333, 0.0, 0.1207], ["C", 0.6667, 0.1667, 0.1207], ["C", 0.8333, 0.5, 0.1207], ["C", 0.0, 0.8333, 0.1207], ["C", 0.0, 0.3333, 0.1207], ["Si", 0.1667, 0.6667, 0.1609], ["Si", 0.3333, 0.0, 0.1609], ["Si", 0.1667, 0.1667, 0.1609], ["Si", 0.3333, 0.5, 0.1609], ["Si", 0.5, 0.8333, 0.1609], ["Si", 0.5, 0.3333, 0.1609], ["Si", 0.6667, 0.6667, 0.1609], ["Si", 0.8333, 0.0, 0.1609], ["Si", 0.6667, 0.1667, 0.1609], ["Si", 0.8333, 0.5, 0.1609], ["Si", 0.0, 0.8333, 0.1609], ["Si", 0.0, 0.3333, 0.1609], ["C", 1.0, 0.5, 0.1742], ["C", 0.1667, 0.8333, 0.1742], ["C", 0.0, 0.0, 0.1742], ["C", 0.1667, 0.3333, 0.1742], ["C", 0.3333, 0.6667, 0.1742], ["C", 0.3333, 0.1667, 0.1742], ["C", 0.5, 0.5, 0.1742], ["C", 0.6667, 0.8333, 0.1742], ["C", 0.5, 1.0, 0.1742], ["C", 0.6667, 0.3333, 0.1742], ["C", 0.8333, 0.6667, 0.1742], ["C", 0.8333, 0.1667, 0.1742], ["Si", 1.0, 0.5, 0.2146], ["Si", 0.1667, 0.8333, 0.2146], ["Si", 0.0, 0.0, 0.2146], ["Si", 0.1667, 0.3333, 0.2146], ["Si", 0.3333, 0.6667, 0.2146], ["Si", 0.3333, 0.1667, 0.2146], ["Si", 0.5, 0.5, 0.2146], ["Si", 0.6667, 0.8333, 0.2146], ["Si", 0.5, 1.0, 0.2146], ["Si", 0.6667, 0.3333, 0.2146], ["Si", 0.8333, 0.6667, 0.2146], ["Si", 0.8333, 0.1667, 0.2146], ["C", 0.1667, 0.6667, 0.228], ["C", 0.3333, 0.0, 0.228], ["C", 0.1667, 0.1667, 0.228], ["C", 0.3333, 0.5, 0.228], ["C", 0.5, 0.8333, 0.228], ["C", 0.5, 0.3333, 0.228], ["C", 0.6667, 0.6667, 0.228], ["C", 0.8333, 0.0, 0.228], ["C", 0.6667, 0.1667, 0.228], ["C", 0.8333, 0.5, 0.228], ["C", 0.0, 0.8333, 0.228], ["C", 0.0, 0.3333, 0.228], ["H", 0.1667, 0.6667, 0.2508], ["H", 0.3333, 0.0, 0.2508], ["H", 0.1667, 0.1667, 0.2508], ["H", 0.3333, 0.5, 0.2508], ["H", 0.5, 0.8333, 0.2508], ["H", 0.5, 0.3333, 0.2508], ["H", 0.6667, 0.6667, 0.2508], ["H", 0.8333, 0.0, 0.2508], ["H", 0.6667, 0.1667, 0.2508], ["H", 0.8333, 0.5, 0.2508], ["H", 0.0, 0.8333, 0.2508], ["H", 0.0, 0.3333, 0.2508], ["Ge", 0.9189, 0.5373, 0.8251], ["O", 0.8284, 0.6746, 0.6201], ["O", 0.3125, 0.433, 0.8197], ["O", 0.1824, 0.8546, 0.6208], ["O", 0.0606, 0.5464, 0.8026], ["Ge", 0.103, 0.8482, 0.6993], ["Ho", 0.2816, 0.3017, 0.935], ["O", 0.0183, 0.5344, 0.9648], ["O", 0.4252, 0.3359, 0.8604], ["O", 0.1047, 0.606, 0.9127], ["O", 0.5231, 0.1699, 0.9072], ["O", 0.4318, 0.2613, 0.8001], ["Ho", 0.2432, 0.7599, 0.8214], ["O", 0.3382, 0.8119, 0.9235], ["O", 0.1066, 0.6717, 0.689], ["O", 0.6486, 0.202, 0.7072], ["Ho", 0.4166, 0.1825, 0.7027], ["O", 0.8165, 0.5013, 0.7405], ["O", 0.0951, 0.2158, 0.7719], ["O", 0.0032, 0.7229, 0.8362], ["O", 0.9712, 0.9186, 0.7791], ["O", 0.3256, 0.6715, 0.6184], ["O", 0.6635, 0.3409, 0.618], ["Ho", 0.7332, 0.0343, 0.7086], ["O", 0.6679, 0.66, 0.8537], ["Ho", 0.4915, 0.7661, 0.6488], ["O", 0.8649, 0.0588, 0.8113], ["O", 0.1932, 0.0802, 0.9091], ["O", 0.4606, 0.7493, 0.8838], ["O", 0.4149, 0.5162, 0.7531], ["O", 0.5837, 0.4213, 0.7135], ["Ge", 0.3405, 0.2893, 0.8275], ["Ho", 0.1064, 0.9283, 0.8742], ["Ho", 0.5598, 0.4292, 0.65], ["O", 0.3472, 0.3221, 0.6786], ["Ho", 0.2236, 0.4731, 0.7794], ["O", 0.5844, 0.6448, 0.6683], ["Ho", 0.6254, 0.3522, 0.8795], ["O", 0.3373, 0.4823, 0.9074], ["O", 0.9332, 0.0863, 0.6821], ["Ge", 0.2874, 0.7334, 0.8875], ["O", 0.4802, 0.9997, 0.62], ["Ge", 0.0982, 0.5218, 0.7076], ["O", 0.9243, 0.9398, 0.8547], ["O", 0.3417, 0.1766, 0.965], ["Ge", 0.7502, 0.7123, 0.8875], ["O", 0.8352, 0.6905, 0.9664], ["O", 0.202, 0.5893, 0.8609], ["Ge", 0.9958, 0.11, 0.8388], ["Ge", 0.3372, 0.0263, 0.6388], ["Ge", 0.9256, 0.058, 0.7758], ["O", 0.5117, 0.0296, 0.9638], ["Ho", 0.5529, 0.7692, 0.7642], ["O", 0.1714, 0.1161, 0.8288], ["Ho", 0.8399, 0.8939, 0.652], ["O", 0.8338, 0.407, 0.851], ["O", 0.8119, 0.5519, 0.798], ["O", 0.1964, 0.8561, 0.785], ["O", 0.7178, 0.8261, 0.9087], ["Ge", 0.756, 0.3985, 0.7083], ["O", 0.2207, 0.4826, 0.6907], ["Ho", 0.9689, 0.6332, 0.6481], ["Ho", 0.2248, 0.0716, 0.7778], ["Ho", 0.3993, 0.5443, 0.8632], ["O", 0.8302, 0.151, 0.9664], ["Ho", 0.7072, 0.2002, 0.935], ["O", 0.319, 0.1572, 0.6182], ["O", 0.3243, 0.6576, 0.9658], ["O", 0.9567, 0.8027, 0.6754], ["O", 0.6627, 0.67, 0.7824], ["O", 0.1574, 0.3333, 0.9652], ["Ho", 0.6994, 0.1987, 0.6495], ["O", 0.9238, 0.3725, 0.7036], ["O", 0.9269, 0.75, 0.8971], ["O", 0.4803, 0.5022, 0.9628], ["O", 0.1763, 0.8248, 0.9643], ["O", 0.8283, 0.1683, 0.6188], ["O", 0.9947, 0.5006, 0.6185], ["O", 0.7708, 0.0051, 0.7557], ["Ho", 0.5069, 0.682, 0.932], ["O", 0.8068, 0.3895, 0.9068], ["Ho", 0.8199, 0.7626, 0.8157], ["O", 0.9978, 0.0095, 0.6201], ["Ho", 0.4511, 0.5426, 0.7055], ["O", 0.644, 0.9778, 0.6669], ["O", 0.7715, 0.4473, 0.671], ["Ho", 0.1344, 0.2712, 0.6621], ["O", 0.666, 0.8431, 0.9641], ["O", 0.3703, 0.7037, 0.7942], ["O", 0.0502, 0.2708, 0.8545], ["O", 0.2752, 0.8695, 0.8675], ["Ge", 0.1877, 0.6756, 0.9471], ["Ho", 0.0097, 0.658, 0.7645], ["O", 0.5554, 0.7907, 0.7187], ["Ho", 0.9886, 0.383, 0.8856], ["O", 0.6523, 0.5408, 0.9056], ["Ho", 0.8565, 0.5728, 0.9334], ["O", 0.6655, 0.8359, 0.6182], ["O", 0.1352, 0.566, 0.744], ["O", 0.4884, 0.5043, 0.6167], ["O", 0.0225, 0.0117, 0.9658], ["O", 0.3756, 0.1928, 0.7465], ["O", 0.4879, 0.1759, 0.6584], ["Ho", 0.5742, 0.438, 0.7641], ["O", 0.8864, 0.1847, 0.9108], ["Ho", 0.3413, 0.0241, 0.9335], ["Ho", 0.87, 0.0064, 0.9368], ["O", 0.7032, 0.3627, 0.964], ["O", 0.2565, 0.9715, 0.6749], ["O", 0.1642, 0.335, 0.6194]]}, "structure_after_r2scan": {"lattice_angstrom": [[9.228, 5.328, 0.0], [-9.228, 5.328, 0.0], [0.0, 0.0, 46.94]], "sites_fractional": [["Si", 0.0029, 0.5014, 0.5848], ["Si", 0.1692, 0.836, 0.5842], ["Si", 0.0031, 0.0048, 0.5863], ["Si", 0.1685, 0.3358, 0.5862], ["Si", 0.3324, 0.6676, 0.5847], ["Si", 0.3324, 0.1663, 0.584], ["Si", 0.4989, 0.5033, 0.5839], ["Si", 0.6682, 0.8326, 0.5838], ["Si", 0.4987, 0.9989, 0.5838], ["Si", 0.67, 0.3362, 0.5851], ["Si", 0.8332, 0.6687, 0.5849], ["Si", 0.835, 0.1679, 0.5857], ["C", 0.1659, 0.6679, 0.5704], ["C", 0.3333, 0.0006, 0.5699], ["C", 0.1665, 0.1671, 0.571], ["C", 0.3304, 0.4997, 0.5703], ["C", 0.5004, 0.8332, 0.5705], ["C", 0.4993, 0.3332, 0.5711], ["C", 0.6665, 0.6658, 0.5698], ["C", 0.8344, 1.0, 0.5711], ["C", 0.6659, 0.1663, 0.5711], ["C", 0.8335, 0.5011, 0.5707], ["C", 0.0003, 0.835, 0.5714], ["C", 0.9996, 0.3322, 0.571], ["Si", 0.167, 0.6673, 0.5305], ["Si", 0.3337, 0.0005, 0.5302], ["Si", 0.1667, 0.1672, 0.5308], ["Si", 0.3329, 0.5002, 0.5306], ["Si", 0.5006, 0.8337, 0.5305], ["Si", 0.5004, 0.3337, 0.5308], ["Si", 0.6672, 0.6669, 0.5303], ["Si", 0.8344, 0.0007, 0.5309], ["Si", 0.6673, 0.1671, 0.5308], ["Si", 0.8339, 0.5007, 0.5307], ["Si", 0.0004, 0.8343, 0.531], ["Si", 0.0007, 0.3335, 0.5309], ["C", 0.1667, 0.5, 0.5169], ["C", 0.3333, 0.8333, 0.5169], ["C", 0.1667, 1.0, 0.5169], ["C", 0.3333, 0.3333, 0.5169], ["C", 0.5, 0.6667, 0.5169], ["C", 0.5, 0.1667, 0.5169], ["C", 0.6667, 0.5, 0.5169], ["C", 0.8333, 0.8333, 0.5169], ["C", 0.6667, 1.0, 0.5169], ["C", 0.8333, 0.3333, 0.5169], ["C", 0.0, 0.6667, 0.5169], ["C", 0.0, 0.1667, 0.5169], ["Si", 0.1667, 0.5, 0.4765], ["Si", 0.3333, 0.8333, 0.4765], ["Si", 0.1667, 1.0, 0.4765], ["Si", 0.3333, 0.3333, 0.4765], ["Si", 0.5, 0.6667, 0.4765], ["Si", 0.5, 0.1667, 0.4765], ["Si", 0.6667, 0.5, 0.4765], ["Si", 0.8333, 0.8333, 0.4765], ["Si", 0.6667, 1.0, 0.4765], ["Si", 0.8333, 0.3333, 0.4765], ["Si", 0.0, 0.6667, 0.4765], ["Si", 0.0, 0.1667, 0.4765], ["C", 0.1667, 0.6667, 0.4631], ["C", 0.3333, 0.0, 0.4631], ["C", 0.1667, 0.1667, 0.4631], ["C", 0.3333, 0.5, 0.4631], ["C", 0.5, 0.8333, 0.4631], ["C", 0.5, 0.3333, 0.4631], ["C", 0.6667, 0.6667, 0.4631], ["C", 0.8333, 0.0, 0.4631], ["C", 0.6667, 0.1667, 0.4631], ["C", 0.8333, 0.5, 0.4631], ["C", 0.0, 0.8333, 0.4631], ["C", 0.0, 0.3333, 0.4631], ["Si", 0.1667, 0.6667, 0.4229], ["Si", 0.3333, 0.0, 0.4229], ["Si", 0.1667, 0.1667, 0.4229], ["Si", 0.3333, 0.5, 0.4229], ["Si", 0.5, 0.8333, 0.4229], ["Si", 0.5, 0.3333, 0.4229], ["Si", 0.6667, 0.6667, 0.4229], ["Si", 0.8333, 0.0, 0.4229], ["Si", 0.6667, 0.1667, 0.4229], ["Si", 0.8333, 0.5, 0.4229], ["Si", 0.0, 0.8333, 0.4229], ["Si", 0.0, 0.3333, 0.4229], ["C", 1.0, 0.5, 0.4096], ["C", 0.1667, 0.8333, 0.4096], ["C", 0.0, 0.0, 0.4096], ["C", 0.1667, 0.3333, 0.4096], ["C", 0.3333, 0.6667, 0.4096], ["C", 0.3333, 0.1667, 0.4096], ["C", 0.5, 0.5, 0.4096], ["C", 0.6667, 0.8333, 0.4096], ["C", 0.5, 1.0, 0.4096], ["C", 0.6667, 0.3333, 0.4096], ["C", 0.8333, 0.6667, 0.4096], ["C", 0.8333, 0.1667, 0.4096], ["Si", 1.0, 0.5, 0.3693], ["Si", 0.1667, 0.8333, 0.3693], ["Si", 0.0, 0.0, 0.3693], ["Si", 0.1667, 0.3333, 0.3693], ["Si", 0.3333, 0.6667, 0.3693], ["Si", 0.3333, 0.1667, 0.3693], ["Si", 0.5, 0.5, 0.3693], ["Si", 0.6667, 0.8333, 0.3693], ["Si", 0.5, 1.0, 0.3693], ["Si", 0.6667, 0.3333, 0.3693], ["Si", 0.8333, 0.6667, 0.3693], ["Si", 0.8333, 0.1667, 0.3693], ["C", 0.1667, 0.6667, 0.3558], ["C", 0.3333, 0.0, 0.3558], ["C", 0.1667, 0.1667, 0.3558], ["C", 0.3333, 0.5, 0.3558], ["C", 0.5, 0.8333, 0.3558], ["C", 0.5, 0.3333, 0.3558], ["C", 0.6667, 0.6667, 0.3558], ["C", 0.8333, 0.0, 0.3558], ["C", 0.6667, 0.1667, 0.3558], ["C", 0.8333, 0.5, 0.3558], ["C", 0.0, 0.8333, 0.3558], ["C", 0.0, 0.3333, 0.3558], ["H", 0.1667, 0.6667, 0.333], ["H", 0.3333, 0.0, 0.333], ["H", 0.1667, 0.1667, 0.333], ["H", 0.3333, 0.5, 0.333], ["H", 0.5, 0.8333, 0.333], ["H", 0.5, 0.3333, 0.333], ["H", 0.6667, 0.6667, 0.333], ["H", 0.8333, 0.0, 0.333], ["H", 0.6667, 0.1667, 0.333], ["H", 0.8333, 0.5, 0.333], ["H", 0.0, 0.8333, 0.333], ["H", 0.0, 0.3333, 0.333], ["Si", 0.9986, 0.5026, 0.9998], ["Si", 0.1682, 0.8316, 0.0001], ["Si", 0.0053, 0.0038, 0.9997], ["Si", 0.1673, 0.3366, 0.9994], ["Si", 0.3331, 0.665, 0.9998], ["Si", 0.332, 0.1691, 0.9985], ["Si", 0.5046, 0.4994, 0.9992], ["Si", 0.6617, 0.8293, 0.9996], ["Si", 0.5023, 0.0033, 0.9987], ["Si", 0.6698, 0.3326, 0.9995], ["Si", 0.8347, 0.6752, 0.9998], ["Si", 0.8331, 0.1594, 0.0007], ["C", 0.1669, 0.6647, 0.0135], ["C", 0.3334, 0.0011, 0.0123], ["C", 0.1681, 0.17, 0.0135], ["C", 0.3362, 0.5012, 0.0129], ["C", 0.4971, 0.8336, 0.0127], ["C", 0.5011, 0.3309, 0.0126], ["C", 0.6658, 0.6665, 0.014], ["C", 0.8329, 0.9937, 0.0138], ["C", 0.6679, 0.1659, 0.0135], ["C", 0.8331, 0.5032, 0.0128], ["C", 0.0044, 0.836, 0.0133], ["C", 0.9976, 0.3339, 0.0127], ["Si", 0.167, 0.6663, 0.0536], ["Si", 0.3336, 0.0008, 0.0529], ["Si", 0.1673, 0.1675, 0.0533], ["Si", 0.3344, 0.5006, 0.0531], ["Si", 0.4996, 0.8336, 0.0532], ["Si", 0.5002, 0.3329, 0.053], ["Si", 0.6668, 0.667, 0.0535], ["Si", 0.8334, 0.9985, 0.0535], ["Si", 0.6668, 0.1667, 0.0534], ["Si", 0.8333, 0.5007, 0.0532], ["Si", 0.0011, 0.8344, 0.0534], ["Si", 0.9997, 0.3338, 0.0531], ["C", 0.1667, 0.5, 0.0669], ["C", 0.3333, 0.8333, 0.0669], ["C", 0.1667, 1.0, 0.0669], ["C", 0.3333, 0.3333, 0.0669], ["C", 0.5, 0.6667, 0.0669], ["C", 0.5, 0.1667, 0.0669], ["C", 0.6667, 0.5, 0.0669], ["C", 0.8333, 0.8333, 0.0669], ["C", 0.6667, 1.0, 0.0669], ["C", 0.8333, 0.3333, 0.0669], ["C", 0.0, 0.6667, 0.0669], ["C", 0.0, 0.1667, 0.0669], ["Si", 0.1667, 0.5, 0.1073], ["Si", 0.3333, 0.8333, 0.1073], ["Si", 0.1667, 1.0, 0.1073], ["Si", 0.3333, 0.3333, 0.1073], ["Si", 0.5, 0.6667, 0.1073], ["Si", 0.5, 0.1667, 0.1073], ["Si", 0.6667, 0.5, 0.1073], ["Si", 0.8333, 0.8333, 0.1073], ["Si", 0.6667, 1.0, 0.1073], ["Si", 0.8333, 0.3333, 0.1073], ["Si", 0.0, 0.6667, 0.1073], ["Si", 0.0, 0.1667, 0.1073], ["C", 0.1667, 0.6667, 0.1207], ["C", 0.3333, 0.0, 0.1207], ["C", 0.1667, 0.1667, 0.1207], ["C", 0.3333, 0.5, 0.1207], ["C", 0.5, 0.8333, 0.1207], ["C", 0.5, 0.3333, 0.1207], ["C", 0.6667, 0.6667, 0.1207], ["C", 0.8333, 0.0, 0.1207], ["C", 0.6667, 0.1667, 0.1207], ["C", 0.8333, 0.5, 0.1207], ["C", 0.0, 0.8333, 0.1207], ["C", 0.0, 0.3333, 0.1207], ["Si", 0.1667, 0.6667, 0.1609], ["Si", 0.3333, 0.0, 0.1609], ["Si", 0.1667, 0.1667, 0.1609], ["Si", 0.3333, 0.5, 0.1609], ["Si", 0.5, 0.8333, 0.1609], ["Si", 0.5, 0.3333, 0.1609], ["Si", 0.6667, 0.6667, 0.1609], ["Si", 0.8333, 0.0, 0.1609], ["Si", 0.6667, 0.1667, 0.1609], ["Si", 0.8333, 0.5, 0.1609], ["Si", 0.0, 0.8333, 0.1609], ["Si", 0.0, 0.3333, 0.1609], ["C", 1.0, 0.5, 0.1742], ["C", 0.1667, 0.8333, 0.1742], ["C", 0.0, 0.0, 0.1742], ["C", 0.1667, 0.3333, 0.1742], ["C", 0.3333, 0.6667, 0.1742], ["C", 0.3333, 0.1667, 0.1742], ["C", 0.5, 0.5, 0.1742], ["C", 0.6667, 0.8333, 0.1742], ["C", 0.5, 1.0, 0.1742], ["C", 0.6667, 0.3333, 0.1742], ["C", 0.8333, 0.6667, 0.1742], ["C", 0.8333, 0.1667, 0.1742], ["Si", 1.0, 0.5, 0.2146], ["Si", 0.1667, 0.8333, 0.2146], ["Si", 0.0, 0.0, 0.2146], ["Si", 0.1667, 0.3333, 0.2146], ["Si", 0.3333, 0.6667, 0.2146], ["Si", 0.3333, 0.1667, 0.2146], ["Si", 0.5, 0.5, 0.2146], ["Si", 0.6667, 0.8333, 0.2146], ["Si", 0.5, 1.0, 0.2146], ["Si", 0.6667, 0.3333, 0.2146], ["Si", 0.8333, 0.6667, 0.2146], ["Si", 0.8333, 0.1667, 0.2146], ["C", 0.1667, 0.6667, 0.228], ["C", 0.3333, 0.0, 0.228], ["C", 0.1667, 0.1667, 0.228], ["C", 0.3333, 0.5, 0.228], ["C", 0.5, 0.8333, 0.228], ["C", 0.5, 0.3333, 0.228], ["C", 0.6667, 0.6667, 0.228], ["C", 0.8333, 0.0, 0.228], ["C", 0.6667, 0.1667, 0.228], ["C", 0.8333, 0.5, 0.228], ["C", 0.0, 0.8333, 0.228], ["C", 0.0, 0.3333, 0.228], ["H", 0.1667, 0.6667, 0.2508], ["H", 0.3333, 0.0, 0.2508], ["H", 0.1667, 0.1667, 0.2508], ["H", 0.3333, 0.5, 0.2508], ["H", 0.5, 0.8333, 0.2508], ["H", 0.5, 0.3333, 0.2508], ["H", 0.6667, 0.6667, 0.2508], ["H", 0.8333, 0.0, 0.2508], ["H", 0.6667, 0.1667, 0.2508], ["H", 0.8333, 0.5, 0.2508], ["H", 0.0, 0.8333, 0.2508], ["H", 0.0, 0.3333, 0.2508], ["Ge", 0.9034, 0.4692, 0.8249], ["O", 0.8322, 0.674, 0.6195], ["O", 0.31, 0.4009, 0.8183], ["O", 0.1826, 0.8515, 0.6191], ["O", 0.0449, 0.4829, 0.8014], ["Ge", 0.0837, 0.789, 0.6973], ["Ho", 0.1738, 0.2098, 0.9335], ["O", 0.0029, 0.5281, 0.9639], ["O", 0.446, 0.312, 0.8549], ["O", 0.125, 0.5364, 0.914], ["O", 0.5252, 0.1299, 0.9065], ["O", 0.4361, 0.2372, 0.7923], ["Ho", 0.218, 0.7004, 0.82], ["O", 0.2487, 0.7916, 0.9161], ["O", 0.0683, 0.6044, 0.6853], ["O", 0.6232, 0.1389, 0.7084], ["Ho", 0.394, 0.1221, 0.704], ["O", 0.8003, 0.4494, 0.7399], ["O", 0.0896, 0.1893, 0.7694], ["O", 0.9826, 0.6455, 0.8398], ["O", 0.9504, 0.9087, 0.7868], ["O", 0.3318, 0.6704, 0.6186], ["O", 0.6738, 0.3397, 0.6197], ["Ho", 0.7235, 0.9845, 0.7102], ["O", 0.6868, 0.6394, 0.8517], ["Ho", 0.4927, 0.705, 0.6479], ["O", 0.914, 0.1083, 0.8176], ["O", 0.1752, 0.028, 0.9089], ["O", 0.4132, 0.6679, 0.8892], ["O", 0.4201, 0.4847, 0.7544], ["O", 0.5502, 0.3516, 0.7194], ["Ge", 0.362, 0.2706, 0.8219], ["Ho", 0.0955, 0.859, 0.8786], ["Ho", 0.516, 0.3663, 0.6485], ["O", 0.324, 0.2646, 0.6795], ["Ho", 0.2219, 0.4328, 0.7775], ["O", 0.5539, 0.5687, 0.6716], ["Ho", 0.6222, 0.3087, 0.8788], ["O", 0.3226, 0.3991, 0.911], ["O", 0.9236, 0.0464, 0.6813], ["Ge", 0.2543, 0.6754, 0.8861], ["O", 0.4837, 0.9945, 0.6191], ["Ge", 0.0704, 0.4612, 0.7044], ["O", 0.9578, 0.9131, 0.8524], ["O", 0.3205, 0.1655, 0.9636], ["Ge", 0.7322, 0.6647, 0.8871], ["O", 0.8383, 0.6948, 0.9657], ["O", 0.1689, 0.528, 0.8596], ["Ge", 0.0343, 0.0942, 0.8416], ["Ge", 0.3272, 0.9978, 0.6387], ["Ge", 0.9178, 0.0537, 0.7811], ["O", 0.5079, 0.0164, 0.964], ["Ho", 0.5538, 0.7328, 0.7657], ["O", 0.1946, 0.1014, 0.8256], ["Ho", 0.8448, 0.8691, 0.6506], ["O", 0.8183, 0.3366, 0.8507], ["O", 0.8021, 0.4937, 0.7977], ["O", 0.1295, 0.7862, 0.7882], ["O", 0.6861, 0.7648, 0.9098], ["Ge", 0.7243, 0.3348, 0.7097], ["O", 0.1971, 0.422, 0.6895], ["Ho", 0.9014, 0.5613, 0.6491], ["Ho", 0.1888, 0.0139, 0.7791], ["Ho", 0.3342, 0.4493, 0.8672], ["O", 0.8244, 0.1289, 0.967], ["Ho", 0.7055, 0.1726, 0.9359], ["O", 0.3292, 0.154, 0.6193], ["O", 0.3206, 0.658, 0.9632], ["O", 0.9389, 0.7568, 0.6733], ["O", 0.6774, 0.643, 0.7828], ["O", 0.168, 0.345, 0.9655], ["Ho", 0.6755, 0.1405, 0.6517], ["O", 0.8929, 0.3132, 0.7014], ["O", 0.9045, 0.7012, 0.9005], ["O", 0.5164, 0.4993, 0.9651], ["O", 0.179, 0.8174, 0.9649], ["O", 0.8266, 0.161, 0.6198], ["O", 0.0034, 0.5026, 0.6186], ["O", 0.759, 0.9861, 0.7611], ["Ho", 0.473, 0.6082, 0.9325], ["O", 0.8067, 0.3628, 0.9087], ["Ho", 0.8407, 0.7211, 0.8161], ["O", 0.0057, 0.0116, 0.6211], ["Ho", 0.4222, 0.47, 0.7073], ["O", 0.6306, 0.9244, 0.6676], ["O", 0.7229, 0.3857, 0.6735], ["Ho", 0.1184, 0.2216, 0.6602], ["O", 0.6429, 0.8172, 0.965], ["O", 0.3524, 0.6682, 0.7902], ["O", 0.1013, 0.2367, 0.8659], ["O", 0.2653, 0.8125, 0.8618], ["Ge", 0.1688, 0.6571, 0.9454], ["Ho", 0.9975, 0.589, 0.7631], ["O", 0.5693, 0.7603, 0.7213], ["Ho", 0.975, 0.3386, 0.8864], ["O", 0.6287, 0.4892, 0.9037], ["Ho", 0.797, 0.5258, 0.9371], ["O", 0.669, 0.8218, 0.6182], ["O", 0.1181, 0.5054, 0.7408], ["O", 0.494, 0.5069, 0.618], ["O", 0.0151, 0.0138, 0.965], ["O", 0.2896, 0.0601, 0.7416], ["O", 0.4746, 0.1366, 0.6592], ["Ho", 0.5975, 0.4266, 0.7661], ["O", 0.8933, 0.1432, 0.9136], ["Ho", 0.3405, 0.0141, 0.9344], ["Ho", 0.8295, 0.9414, 0.9387], ["O", 0.6883, 0.333, 0.9647], ["O", 0.2414, 0.9252, 0.674], ["O", 0.1698, 0.3284, 0.6201]]}, "definitions": "The barrier for holes is the channel's valence edge less the insulator's, and that for electrons is the insulator's conduction edge less the channel's. By our own rule, the glass's valence edge passes over one filled level for every 20 anions, which in oxides usually puts it 0.2 to 0.7 eV under the highest, and with nitrogen can put it further. Its conduction edge passes over up to as many empty levels that are spread over fewer than ten atoms.", "notes_on_the_results": {"why_null": "Most of this design's stacks have no gap, so charge can cross their interfaces and pin the line-up. The mean barriers are left null, as are those of each stack with no gap."}, "run_times": ["r²SCAN and HSE06 on the channel's crystal in our DFT code (8 atoms): 8 s on 16 vCPUs (Intel Xeon).", "melt, quench and vibrations of the glass with PET-MAD, 6 runs (106 atoms): 1,699 to 2,194 s each on 4 vCPUs (AMD EPYC).", "r²SCAN relaxation of the glass in our DFT code, 6 runs (106 atoms): 118 to 407 s each on 16 vCPUs (AMD EPYC, Intel Xeon).", "levels of the glass in our DFT code, once with HSE06 and twice with dielectric-dependent PBE0, 6 runs (106 atoms): 286 to 583 s each on 16 vCPUs (AMD EPYC, Intel Xeon).", "melt and quench of the insulator on the channel with PET-MAD, 10 runs (278 atoms): 779 to 1,866 s each on 16 vCPUs (AMD EPYC, Intel Xeon).", "r²SCAN relaxation of the stack in our DFT code, 10 runs (374 atoms): 224 to 546 s each on 16 vCPUs (AMD EPYC, Intel Xeon)."]}